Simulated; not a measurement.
{"formula": "AgAuHF6", "space_group": "P1", "property": "relaxed structure and formation energy", "method": {"name": "r²SCAN", "program": "our DFT code", "known_error": "On oxides and halides in our tests, it missed measured formation enthalpies by 0.07 eV per atom and volumes by 1% on average. Its competing phases and elements may have used any of our builds. Put on one zero, their energies agreed within 0.13 meV per atom in nine of ten, but about one magnetic run in fifty ended in another state."}, "notes": ["The values with spin–orbit coupling rest on a further run, with no atom moved and the spins started along c. All the others leave it out. In our tests on six compounds, our DFT code and VASP differed by 0.01 eV per atom on average in the coupling's effect on the formation energy.", "The hull is built from a list of measured and predicted phases of these elements, in the same method. Most of those were relaxed by a learned potential and then loosely by DFT, which in a few left the potential's cell as it was.", "In our tests the cohesive energies of 22 transition metals missed by 0.4 eV per atom on average, and a compound carries its elements' errors in proportion.", "A label such as F1 counts that element's sites, in the structure's order.", "The formation energy is relative to fcc Ag, fcc Au, H₂ molecules and F₂ molecules.", "Our list of phases has no other structure of this formula, so none was compared.", "Its gap is called direct or indirect in the zone of the magnetic cell, which is twice as large as the crystal's primitive cell and folds its bands.", "r²SCAN can choose the wrong magnetic order, or give one to a crystal that really has none."], "caution": "Some of these results are doubtful; see the notes after them.", "values": {"formation_energy_eV_per_atom": -1.312, "energy_above_hull_meV_per_atom": 35, "cohesive_energy_eV_per_atom": 2.86, "band_gap_eV": 0.89, "gap_is_direct": false, "least_direct_gap_eV": 0.99, "density_g_per_cm3": 5.56, "volume_Å3_per_atom": 13.93, "magnetic_order": "antiferromagnetic", "kind_of_order_is_decided_in_this_method": true, "net_moment_μB_per_formula_unit": 0.0, "formation_energy_with_spin_orbit_eV_per_atom": -1.326, "band_gap_with_spin_orbit_eV": 0.82, "dimensions_of_bonding": 3, "is_polar": true, "nearest_neighbours_Å": {"H–F": 1.02, "Au–F": 1.92, "Ag–F": 2.03}, "neighbours": {"Ag": "6 F at 2.03 to 2.46 Å [AgF₆ octahedron, uneven bonds, angles 73 to 112°]", "Au": "4 F (2 at 1.92, 1 at 1.95 and 1 at 1.97 Å) [AuF₄ square]", "H": "2 F at 1.02 and 1.32 Å (176° apart)", "F1 and F5": "1 Au at 1.95 to 1.97 Å and 1 Ag at 2.10 to 2.21 Å (Au–F–Ag 128°)", "F2 and F6": "1 Au at 1.92 Å and 1 Ag at 2.39 to 2.46 Å (Au–F–Ag 124 to 139°)", "F3": "1 H at 1.02 Å and 1 Ag at 2.22 Å", "F4": "1 H at 1.32 Å and 1 Ag at 2.03 Å"}, "shortest_distances_of_other_pairs_Å": {"Ag–Au": 3.66}, "lowest_mixture_of_other_formulas": [{"formula": "AgAuF5", "space_group": "P-1", "share_of_atoms": 0.778, "formation_energy_eV_per_atom": -1.262, "structure_is_by_analogy": true}, {"formula": "HF", "space_group": "Cmc2_1", "share_of_atoms": 0.222, "formation_energy_eV_per_atom": -1.647, "structure_is_from": "our own calculations"}], "energy_above_that_mixture_meV_per_atom": 35}, "structure": {"cell": {"a": 4.77, "b": 4.752, "c": 5.865, "alpha": 107.53, "beta": 97.26, "gamma": 92.25}, "sites": [["Ag", "1a", 0, 0, 0], ["Au", "1a", 0.5273, 0.685, 0.3409], ["H", "1a", 0.4696, 0.1791, 0.8259], ["F", "1a", 0.2951, 0.6951, 0.0422], ["F", "1a", 0.2633, 0.3778, 0.3556], ["F", "1a", 0.275, 0.0807, 0.743], ["F", "1a", 0.7228, 0.2953, 0.9441], ["F", "1a", 0.7975, 0.9891, 0.316], ["F", "1a", 0.7531, 0.6682, 0.6301]], "relaxed_in": "r²SCAN", "before_relaxation": {"source": "a calculated one from the Alexandria database", "space_group": "P1", "cell": {"a": 5.013, "b": 5.303, "c": 5.45, "alpha": 109.8, "beta": 93.56, "gamma": 95.45}, "sites": [["Ag", "1a", 0, 0, 0], ["Au", "1a", 0.4961, 0.6752, 0.3291], ["H", "1a", 0.51, 0.1676, 0.8401], ["F", "1a", 0.2389, 0.6884, 0.0415], ["F", "1a", 0.255, 0.3788, 0.3607], ["F", "1a", 0.2867, 0.0657, 0.7482], ["F", "1a", 0.7183, 0.2633, 0.9232], ["F", "1a", 0.7417, 0.9786, 0.2981], ["F", "1a", 0.748, 0.6555, 0.6081]]}}, "notes_on_the_results": {"notes": ["DFT reaches this structure both by itself and after a learned potential has taken the relaxation's first steps. No distortion of lower symmetry was looked for, except any that an order of spins or orbitals brings, so the crystal may be unstable against one.", "Through its 6 F, Ag shares corners with 4 Au. Through its 4 F, Au shares corners with 4 Ag.", "Without a U, the gap in r²SCAN of a compound with moments on an open d shell can be several times too narrow."]}, "run_times": {"relaxation_and_ground_state": ["The learned potential PET-MAD, first guess at the structure, which DFT may not use (9 atoms): 15 s on 4 vCPUs (Intel Xeon).", "Our DFT code, r²SCAN single point, 8 runs (9 atoms): from 12 s (96 k-points, light settings) to 26 s (96 k-points, spin-polarised) on 4 vCPUs (Intel Xeon), summing to 2.9 min.", "Our DFT code, r²SCAN single point, 18 runs (spin-polarised): from 5 s (9 atoms, 168 k-points, light settings) to 88 s (9 atoms, 320 k-points) on 16 vCPUs, summing to 5.2 min.", "Our DFT code, r²SCAN relaxation, 6 runs (spin-polarised): from 5 s (9 atoms, 75 k-points, 2 steps) to 34 s (18 atoms, 90 k-points, 13 steps) on 16 vCPUs, summing to 1.9 min.", "Our DFT code, r²SCAN single point with band energies, 3 runs (18 atoms, spin-polarised): from 8 s (64 k-points, bands at 16 k-points) to 47 s (168 k-points, bands at 305 k-points) on 16 vCPUs, summing to 1.7 min.", "Our DFT code, r²SCAN+SOC single point with band energies (18 atoms, 64 k-points, bands at 16 k-points): 24 s on 16 vCPUs (AMD EPYC).", "Together these used 2.6 vCPU-hours."]}}